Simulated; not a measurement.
{"molecule": "MoCl4(NMe2)", "what": "The cross section and rate for the ionisation of tetrachloro(dimethylamido)molybdenum by electrons, with its polarisability, in the gas", "formula": "C2H6Cl4MoN", "ligands": {"NMe2": "dimethylamido"}, "about": "Each species is calculated as one molecule in vacuum, in its lowest form found. Molecules are chosen to fill series, and some have never been made.", "series": ["The ions of MoCl4X, in the gas", "The ions of MoClₙ(NMe2), in the gas"], "method": {"structure": "The lowest form found of the neutral, a doublet, from starts that the learned potential OrbMol-v2 proposed. It was relaxed in ωB97X-D3(BJ), in PySCF.", "cross_section": "The binary-encounter-Bethe (BEB) model of Kim and Rudd (Phys. Rev. A 50, 3954), a formula with no fitted constant, on the binding and kinetic energies of Hartree–Fock orbitals from PySCF 2.15.1. Those are in def2-TZVP. The level with the largest share (61%) of the orbital that ωB97X-D3(BJ)'s ion lacks is moved to ωB97M-V's vertical ionisation energy, as is any that lies above that, and the others keep Hartree–Fock's energies, which are often too deep. The rates depend strongly on those levels, so they're rougher than the peak. It's the total over all the ions that a collision gives, but leaves out excitation followed by autoionisation. Orbitals of like energies are listed together. Atoms beyond Ne have that basis uncontracted, and SBKJC core potentials, after Huo and Kim (Chem. Phys. Lett. 319, 576). Ionisation from those cores is left out.", "on_G₀W₀'s_levels": "The same sum, on ωB97X-D3(BJ)'s orbitals in that basis, with their binding energies from PySCF's G₀W₀ (density-fitted, by analytic continuation), and with no level moved. Each estimates a band of the photoelectron spectrum, without spin–orbit coupling, though beyond about 20 eV a real band often breaks up into satellites. Levels that DFT puts deeper than 40 eV only keep DFT's energies, and are marked so. A level's make-up is Löwdin's, in the free atoms' orbitals. Each spin has levels of its own, which only roughly stand for the ion's multiplets.", "dipole_and_polarisability": "ωB97M-V without its VV10 term, in PySCF, with all electrons in x2c-TZVPPall and diffuse functions. The polarisability is the electronic part alone, from the dipole in small static fields."}, "checks_against_measurements": ["On 1 measured peak cross section of a transition metal's compound, BEB on Hartree–Fock's levels is off by 0.30 Å² (2.0%), but that is too few to judge. BEB on G₀W₀'s levels is off by 9.7%.", "The rates, and the cross sections away from the peak, aren't checked.", "On 23 measured first photoelectron bands of transition metals' compounds (mostly closed shells), G₀W₀ is off by a mean of 0.25 eV (2.6%) and at most 0.7 eV, which passes the limit of 5% that was set beforehand. Their deeper levels aren't checked.", "On 16 measured polarisabilities (of hydrides, halides, three metallocenes and OsO4), ωB97M-V is off by a mean of 0.31 Å³ (3.6%), which passes the limit of 6% that was set beforehand, as do its trends. It had no case like this one, so this counts as unchecked."], "doubts": ["Some of these results are doubtful; see the notes after them."], "vertical_ionisation_energy_eV": {"ωB97M-V": 8.79, "PBE0-D3(BJ)": 8.5, "r²SCAN-D4": 8.15, "B2GP-PLYP-D3(BJ)": 7.89}, "Hartree–Fock_orbitals_[binding_eV,kinetic_eV,electrons]": [[10.9, 38.3, 1, "moved to the ionisation energy"], [11.0, 26.1, 2], [11.0, 35.6, 1], [11.7, 23.8, 1], [11.7, 25.7, 4], [12.3, 24.7, 2], [12.4, 23.9, 1], [12.8, 21.9, 1], [13.0, 25.0, 2], [13.1, 22.6, 1], [13.5, 24.5, 2], [14.3, 22.1, 2], [14.9, 24.6, 2], [14.9, 33.6, 2], [15.3, 43.5, 1], [15.4, 30.9, 1], [15.4, 39.1, 1], [16.1, 38.4, 2], [16.3, 32.0, 2], [16.9, 28.0, 2], [18.5, 26.0, 1], [19.3, 37.3, 2], [19.9, 34.9, 2], [20.6, 33.9, 1], [24.5, 42.9, 1], [25.4, 41.9, 1], [28.3, 34.7, 2], [28.6, 18.9, 1], [28.7, 16.8, 5], [29.4, 14.3, 2], [34.4, 47.6, 1], [36.4, 53.4, 1], [52.7, 50.4, 3], [55.8, 50.4, 2], [57.1, 49.7, 1], [84.6, 33.3, 1], [87.3, 33.0, 1], [308.2, 435.9, 4], [427.5, 601.9, 2]], "BEB_cross_section_Å²": {"10 eV": 0.0974, "12 eV": 0.5, "15 eV": 2.87, "20 eV": 8.13, "30 eV": 15.6, "50 eV": 21.9, "70 eV": 23.2, "100 eV": 22.6, "200 eV": 17.9, "500 eV": 10.4, "1000 eV": 6.32}, "its_peak": {"eV": 74, "Å²": 23.3}, "BEB_rate_coefficient_for_Maxwellian_electrons_m³_per_s": {"kT = 2 eV": {"value": 4.4e-16, "with_the_methods'_highest_and_lowest_ionisation_energies": [4.4e-16, 5.4e-16]}, "kT = 3 eV": {"value": 4e-15, "with_the_methods'_highest_and_lowest_ionisation_energies": [4e-15, 4.4e-15]}, "kT = 5 eV": {"value": 2.8e-14, "with_the_methods'_highest_and_lowest_ionisation_energies": [2.8e-14, 3e-14]}, "kT = 10 eV": {"value": 1.6e-13, "with_the_methods'_highest_and_lowest_ionisation_energies": [1.6e-13, 1.6e-13]}}, "on_G₀W₀'s_levels": {"G₀W₀_levels_[binding_eV,kinetic_eV,electrons,make-up]": [[8.9, 48.0, 1, "51% Cl 3p, 43% Mo 4d"], [10.3, 26.6, 2, "100% Cl 3p"], [10.4, 36.1, 2, "51% Cl 3p, 32% N 2p"], [11.0, 25.5, 5, "98% Cl 3p"], [11.2, 24.4, 1, "99% Cl 3p"], [11.8, 25.2, 3, "89% Cl 3p"], [12.2, 25.3, 3, "84% Cl 3p"], [12.5, 25.5, 1, "86% Cl 3p"], [12.9, 31.3, 3, "54% Cl 3p, 32% Mo 4d"], [13.3, 29.1, 2, "52% Cl 3p"], [13.5, 25.2, 2, "66% Cl 3p"], [13.9, 31.8, 2, "57% Cl 3p, 32% Mo 4d"], [14.2, 33.8, 2, "40% Cl 3p, 22% Mo 4d"], [14.6, 32.5, 2, "54% C 2p, 33% H 1s"], [15.2, 28.4, 2, "57% C 2p, 36% H 1s"], [16.8, 36.7, 2, "40% C 2p, 30% N 2p"], [17.0, 28.1, 2, "46% C 2p, 24% N 2p"], [17.3, 33.8, 2, "40% C 2p, 27% N 2p"], [21.5, 43.0, 2, "30% H 1s, 25% C 2s"], [24.2, 16.2, 6, "93% Cl 3s"], [24.2, 38.7, 2, "46% C 2s, 28% H 1s"], [24.8, 14.6, 2, "80% Cl 3s"], [29.1, 50.2, 2, "46% N 2s, 23% C 2s"], [48.3, 50.3, 3, "97% Mo 4p", "DFT's"], [49.2, 50.3, 3, "97% Mo 4p", "DFT's"], [75.9, 33.4, 2, "97% Mo 4s", "DFT's"], [281.5, 435.5, 4, "99% C 1s", "DFT's"], [394.9, 601.4, 2, "100% N 1s", "DFT's"]], "BEB_cross_section_Å²": {"10 eV": 0.0755, "12 eV": 1.01, "15 eV": 4.54, "20 eV": 11.0, "30 eV": 19.7, "50 eV": 26.4, "70 eV": 27.5, "100 eV": 26.4, "200 eV": 20.6, "500 eV": 11.9, "1000 eV": 7.15}, "its_peak": {"eV": 70, "Å²": 27.5}, "BEB_rate_coefficient_for_Maxwellian_electrons_m³_per_s": {"kT = 2 eV": 6.9e-16, "kT = 3 eV": 5.9e-15, "kT = 5 eV": 3.9e-14, "kT = 10 eV": 2e-13}, "agreement": "Its first level, at 8.88 eV, is 1% above ωB97M-V's vertical ionisation energy without its spin–orbit shift. Its peak is 18% above that on Hartree–Fock's levels, and its rate at kT = 3 eV is 46% above theirs."}, "in_ωB97M-V": {"dipole_moment_D": 5.02, "mean_polarisability_Å³": 21.4}, "atoms_in_ωB97X-D3(BJ)_Å": "Mo 0.000 0.000 0.000; Cl -0.765 -2.142 0.342; Cl 1.450 -0.857 -1.554; Cl 1.263 1.922 0.051; Cl -0.805 0.572 2.068; C -2.765 0.319 -0.808; N -1.357 0.599 -1.078; C -1.121 1.395 -2.280; H -3.173 -0.297 -1.626; H -3.315 1.272 -0.756; H -2.875 -0.218 0.140; H -1.576 2.390 -2.149; H -1.587 0.889 -3.141; H -0.048 1.508 -2.461", "notes_on_the_results": {"doubts": ["In the reference determinant of B2GP-PLYP-D3(BJ), MoCl4(NMe2) is a mixture of spins (⟨S²⟩ is 1.00, against 0.75 for a pure doublet), which makes B2GP-PLYP-D3(BJ) less sure."]}, "run_times": ["ωB97X-D3(BJ) relaxations of a neutral species, with its vibrations, and its single points in four functionals and with spin–orbit coupling, and its ions at that structure, its Hartree–Fock orbitals and its dipole in small fields, in PySCF (14 atoms): 2,126 s on 8 vCPUs (Intel Xeon).", "ωB97X-D3(BJ) single points of a neutral and its cation, with the neutral's Hartree–Fock orbitals and G0W0 levels, in PySCF (14 atoms): 444 s on 8 vCPUs (AMD EPYC)."]}